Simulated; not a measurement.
{"step": "N• + H₂ → N–H + H", "site": "a dangling bond on N, backed by two Si", "place": "4.4 Å into the amorphous Si₃N₄ from interface 1, Si(001) under Si₃N₄", "stack": "Si₃N₄ on Si(001)", "series": ["the step X• + H₂ → X–H + H (X is the site's own atom), at the dangling bonds in a stack of Si₃N₄ on Si(001)"], "model": "The clean cell has 253 atoms and is 11.5 × 11.5 Å in the plane. It repeats 19 Å of Si and 10 Å of amorphous Si₃N₄, with no vacuum. In the plane the Si has r²SCAN's lattice constant (a = 5.444 Å). The film is one small network of about 2.9 g/cm³, which stands in for the glass. 12% of its atoms are H, which its band edges and permittivity leave out. The channel's atoms with one, two and three bonds to N number 1, 6 and 2 at interface 1, and 2, 5 and 3 at interface 2. The cell has one twofold N atom and one fourfold N atom. The cell is one of 48 networks that were annealed by switching bonds under a model of springs, with 18 H atoms on chosen sorts of site. The learned potential PET-MAD relaxed the lowest, and r²SCAN chose among eight for a low energy, a clean gap, a small field in the channel and a usual density. The cell was aged until 47 anneals and pushes with PET-MAD proposed nothing that r²SCAN put 0.01 eV lower. r²SCAN then relaxed its atoms and its period. A real interface has many local structures, and this is only one.", "method": "Plane-wave PAW DFT in our DFT code, with waves that fade out about a cutoff of 510 eV and end at 561, the one k-point (¼, ¼, ¼) and 0.01 eV of Gaussian smearing. A model of springs sketched routes for this step, with its possible partners and the sides from which they meet. PET-MAD and another learned potential followed those, and proposed 3 routes. The meta-GGA r²SCAN took a single point at each one's top, and relaxed the ends of each, with all atoms free in a fixed lattice. It ran a climbing-image nudged elastic band of five inner images on 3 of them, and the one with about the lowest top is given, with a preference for the named bonds and for low ends. The screened hybrid HSE06 then relaxed that route's ends and band again. The values in the double range-separated hybrid HISS and the long-range corrected hybrid LC-ωPBE are single points on HSE06's structures. The values in r²SCAN+rVV10 and the GGA RPBE are single points on r²SCAN's structures. The periodic images of each stage's fitted dipole are removed by this study's own model of layered dielectrics. Every functional's start, top and end were solved with a search for lower electronic states. This is one step at one site of one model, and another mechanism can be lower. The energies have no vibrations, tunnelling or temperature.", "known_errors": "Against 10 measured activation energies of H₂'s reaction with dangling bonds and of the H's loss, with zero-point terms, HSE06 was 0.35 eV off on average (16% of their size). That missed our marks, but beat predicting no change between like cases. The others' mean misses were: HISS 0.36 eV (17%), r²SCAN 0.39 eV (18%). At the Si and Ge of a channel, its barriers counted from H₂ in the gas were on average 0.33 eV too low (21%), and its energies to free an H atom 0.48 eV too high (18%). Some of the measured barriers count from H₂ dissolved in the oxide, which could move that first error by 0.1 eV (6%) either way. Those are all in Si, SiGe, SiC or SiO₂, and no other material's, passivant's or step's energy was checked. In 162 cases drawn at random, a wider search from another seed found a top over 0.1 eV lower in r²SCAN for 11, by up to 1.05 eV (65% of its barrier). In 124 cases, VASP's r²SCAN barrier on the same structures differed by 0.01 eV on average (0.9%). A site alone was relaxed once from the clean stack's structure, with no search for lower forms. ", "notes": ["In r²SCAN another route's end, with the products placed otherwise, lies 1.24 eV under this one's, so the barrier from there is that much higher.", "In HSE06, HISS, r²SCAN, r²SCAN+rVV10 and RPBE the start has a hole in the stack's own bands, or on atoms further from the site. Its energy then may depend on this thin cell, so no barrier or reaction energy uses it.", "In LC-ωPBE the start has spin or a change of bonds elsewhere in the stack. Its energy then depends on this thin cell, so no barrier or reaction energy uses it."], "conventions": "The reaction energy is the end's less the start's. Each is this route's own local minimum, with the reactants or the products side by side, and their lowest form can lie well under it. Atoms keep their numbers in the clean stack, but for added ones and the site's own H, which follow those, and z runs across the layers. Each near atom is given in one periodic image, so a bond may cross the cell's edge. An IAO charge is an atom's charge in our DFT code's intrinsic atomic orbitals.", "bonds_in_HSE06": {"broken": ["H254–H255"], "formed": ["N129–H254"]}, "reverse_barrier_eV": {"HSE06": 0.52, "HISS": 0.64, "LC-ωPBE": 0.72, "r²SCAN": 0.4, "r²SCAN+rVV10": 0.41, "RPBE": 0.27}, "eV over the neutral dangling bond alone and H₂ in the gas": {"top": {"HSE06": 0.68, "HISS": 0.71, "LC-ωPBE": 0.71}, "end": {"HSE06": 0.16, "HISS": 0.07, "LC-ωPBE": -0.01}}, "eV over the neutral passivated site alone and a free H atom": {"top": {"HSE06": 0.77, "HISS": 0.91, "LC-ωPBE": 0.98, "r²SCAN": 0.46, "r²SCAN+rVV10": 0.39, "RPBE": 0.63}, "end": {"HSE06": 0.25, "HISS": 0.27, "LC-ωPBE": 0.26, "r²SCAN": 0.05, "r²SCAN+rVV10": -0.03, "RPBE": 0.36}}, "reaction_energy_between_the_separated_parts_eV": {"HSE06": -0.08, "HISS": -0.2, "LC-ωPBE": -0.27}, "paths": {"HSE06": {"distance_along_it_angstrom": [0.0, 0.72, 1.32, 2.02, 2.55, 3.24, 4.16], "uncorrected_energy_eV": [0.0, 0.1, 0.05, 0.0, 0.02, 0.16, -0.36], "lengths_angstrom": {"N129–H254": [2.79, 2.63, 2.2, 2.03, 2.0, 1.41, 1.02], "H254–H255": [0.75, 0.74, 0.74, 0.75, 0.74, 0.83, 1.72]}}, "r²SCAN": {"distance_along_it_angstrom": [0.0, 0.72, 1.43, 2.05, 2.81, 3.26, 3.87], "uncorrected_energy_eV": [0.0, 0.1, 0.08, 0.02, 0.32, -0.03, -0.08], "lengths_angstrom": {"N129–H254": [2.73, 2.71, 2.19, 1.94, 1.4, 1.03, 1.02], "H254–H255": [0.75, 0.74, 0.74, 0.75, 0.84, 1.43, 1.69]}}}, "hydrogen's_vibrations_in_r²SCAN": {"moving_atoms_with_all_others_held": ["H254", "H255"], "harmonic_modes_per_cm": {"start": [394, 531, 677, 708, 774, 4204], "top": ["720i", 339, 571, 830, 1003, 2405], "end": [372, 485, 559, 619, 1090, 3234], "H₂ in the gas": [4437]}, "zero_point_energy_to_add_eV": {"barrier": {"H": -0.133, "D": -0.094}, "top_over_H₂_in_the_gas": {"H": 0.04, "D": 0.03}, "reverse_barrier": {"H": -0.075, "D": -0.053}, "reaction_energy": {"H": -0.058, "D": -0.041}}}, "rates": {"about": "Estimates as (kT/h) exp(−barrier/kT), with any zero-point term above, and with no entropy or tunnelling. They are for atoms that already lie as at that end, so the supply of a reactant isn't in them. A barrier under 0.15 eV has none, nor has a path with no top between its ends, or an end that is held or that lies over a dip. The isotope ratio is from the harmonic partition functions of the modes above. An error of 0.1 eV is a factor of 18 at 125 °C, and of 6 at 400 °C.", "reverse at 125 °C": {"log10_per_second": {"HSE06": 7.3, "HISS": 5.8, "LC-ωPBE": 4.8, "r²SCAN": 8.8, "r²SCAN+rVV10": 8.7, "RPBE": 10.5}, "spread_in_decades": 5.7, "rate_over_that_with_D_for_every_moving_H": 2.3}, "reverse at 400 °C": {"log10_per_second": {"HSE06": 9.8, "HISS": 8.9, "LC-ωPBE": 8.3, "r²SCAN": 10.7, "r²SCAN+rVV10": 10.6, "RPBE": 11.7}, "spread_in_decades": 3.4, "rate_over_that_with_D_for_every_moving_H": 1.8}}, "electrons_in_HSE06": {"gap of Si, eV": 1.13, "start": {"iao_charges": {"H254": -0.08, "H255": 0.06, "N129": -1.16}, "hirshfeld_spins": {"Si16": 0.03, "N247": 0.03, "Si9": 0.02, "Si17": 0.02}}, "top": {"iao_charges": {"H254": 0.1, "H255": 0.0, "N129": -0.88}, "hirshfeld_spins": {"N129": 0.47, "H255": 0.19, "N216": 0.08}, "localised orbitals over the valence edge of Si": [{"eV": 0.6, "spin": "down", "filling": 0.0, "largest_shares": {"N129": 0.4, "H255": 0.23, "H254": 0.08, "N216": 0.07}}]}, "end": {"iao_charges": {"H254": 0.3, "H255": -0.03, "N129": -1.04}, "hirshfeld_spins": {"H255": 0.56, "N238": 0.09}, "localised orbitals over the valence edge of Si": [{"eV": 2.03, "spin": "down", "filling": 0.0, "largest_shares": {"H255": 0.26}}]}}, "ends_in_HSE06": {"start": [{"atom": "H254", "bonds_angstrom": {"H255": 0.748}}, {"atom": "H255", "bonds_angstrom": {"H254": 0.748}}, {"atom": "N129", "bonds_angstrom": {"Si156": 1.637, "Si164": 1.646}, "bond_angles_degrees": [116.5]}], "end": [{"atom": "H254", "bonds_angstrom": {"N129": 1.018}}, {"atom": "H255", "bonds_angstrom": {}}, {"atom": "N129", "bonds_angstrom": {"H254": 1.018, "Si164": 1.684, "Si156": 1.695}, "bond_angles_degrees": [108.2, 115.0, 119.4]}]}, "near_atoms_in_HSE06_angstrom": {"start": {"H255": [-0.28, -0.28, -0.08], "H254": [-0.38, 0.36, -0.44], "H140": [-0.63, 1.69, 0.68], "N129": [-0.46, -2.15, 0.77], "N139": [-0.78, 1.75, 1.68], "N228": [1.59, -1.1, -1.74], "N229": [1.55, 1.72, -1.43], "Si184": [1.17, 0.33, -2.44], "N238": [-0.48, 0.07, -2.87], "N233": [-2.68, -0.29, 1.08], "N204": [2.27, -1.76, 0.89], "Si164": [-1.81, -1.8, 1.64], "Si156": [0.9, -2.43, 1.63], "Si118": [-1.8, -1.09, -2.56], "N209": [-2.35, -2.04, -1.22], "N133": [-0.93, 2.6, -2.02], "Si158": [-1.68, 1.34, -2.82], "N227": [-2.84, 0.29, -2.06], "N207": [1.22, -1.4, 3.05], "N252": [-1.57, -1.43, 3.38], "Si153": [-1.93, -3.6, -0.42], "N216": [-2.53, -3.41, 1.24], "N137": [1.3, -4.06, 1.89]}, "top, those over 0.1 Å from the start": {"H255": [0.0, 0.0, 0.0], "H254": [-0.11, -0.79, 0.23], "H140": [-0.65, 1.84, 0.64], "N129": [-0.4, -2.02, 0.85], "N238": [-0.5, 0.06, -2.77], "Si156": [1.0, -2.41, 1.75], "Si153": [-2.04, -3.66, -0.5], "N216": [-2.39, -3.4, 1.23]}, "end, those over 0.1 Å from the start": {"H255": [-0.52, 0.33, -0.56], "H254": [-0.07, -1.08, 0.31], "N129": [-0.34, -1.89, 0.88], "Si156": [1.01, -2.4, 1.76], "N207": [1.3, -1.38, 3.14], "Si153": [-2.04, -3.67, -0.5], "N216": [-2.37, -3.4, 1.23]}}, "other_routes_in_r²SCAN": ["It came to the given one's energies again.", "Its top lies 0.19 eV over the given one's."], "run_times": ["r²SCAN relaxation in our DFT code (253 atoms): 48 s on 16 vCPUs (AMD EPYC).", "r²SCAN single point with a search for lower states in our DFT code, 5 runs (252 to 254 atoms): 81 to 376 s each on 16 vCPUs (AMD EPYC, AMD EPYC 9755, Intel Xeon 6975P-C).", "sketches of the reaction's routes from a model of springs: 3 s on 2 vCPUs (AMD EPYC).", "searches for saddles and their ends with a learned potential, and not DFT (254 atoms): 19 s on one shared H100.", "r²SCAN single point in our DFT code, 3 runs (254 atoms): 59 to 129 s each on 16 vCPUs (AMD EPYC, Intel Xeon).", "r²SCAN relaxation of a reaction's end in our DFT code, 7 runs (252 to 254 atoms): 192 to 544 s each on 16 vCPUs (AMD EPYC, Intel Xeon).", "search of the reaction's routes with the learned potential PET-MAD (254 atoms): 750 s on 16 vCPUs (AMD EPYC).", "r²SCAN elastic band in our DFT code, 3 runs (254 atoms): 2,137 to 4,837 s each on 16 vCPUs (AMD EPYC, Intel Xeon 6975P-C).", "HSE06 relaxation in our DFT code (253 atoms): 280 s on 16 vCPUs (AMD EPYC).", "HSE06 single point with a search for lower states in our DFT code (253 atoms): 389 s on 32 vCPUs (AMD EPYC).", "HSE06 relaxation of a reaction's end in our DFT code, 2 runs (254 atoms): 1,139 to 1,943 s each on 16 vCPUs (Intel Xeon, Intel Xeon 6975P-C).", "HSE06 elastic band in our DFT code (254 atoms): 505 s on one H100.", "HSE06 single point with a search for lower states in our DFT code, 4 runs (252 to 254 atoms): 32 to 44 s each on one H100.", "HSE06 relaxation of a reaction's end in our DFT code (252 atoms): 26 s on one H100.", "HISS single point with a search for lower states in our DFT code, 4 runs (252 to 254 atoms): 43 to 69 s each on one H100.", "HISS single point with a search for lower states in our DFT code (253 atoms): 376 s on 32 vCPUs (AMD EPYC).", "RPBE single point with a search for lower states in our DFT code, 5 runs (252 to 254 atoms): 102 to 351 s each on 16 vCPUs (AMD EPYC, AMD EPYC 9755, Intel Xeon, Intel Xeon 6975P-C).", "r²SCAN+rVV10 single point with a search for lower states in our DFT code, 5 runs (252 to 254 atoms): 123 to 329 s each on 16 vCPUs (AMD EPYC, AMD EPYC 9755, Intel Xeon, Intel Xeon 6975P-C).", "LC-ωPBE single point with a search for lower states in our DFT code, 4 runs (252 to 254 atoms): 65 to 126 s each on one H100.", "LC-ωPBE single point with a search for lower states in our DFT code (253 atoms): 68 s on one H200.", "r²SCAN displacements of hydrogen in our DFT code, 3 runs (254 atoms): 381 to 703 s each on 16 vCPUs (AMD EPYC, Intel Xeon)."]}